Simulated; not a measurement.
{"formula": "AgCuGeF6", "space_group": "P-31c", "property": "magnetic ground state among collinear orders", "method": {"name": "r²SCAN", "program": "dft", "known_error": "On oxides and halides that come out as metals without a U in our tests, it told rightly whether a magnet has a net moment or is an antiferromagnet in 25 of 44, and gave moments to 32 of 38 that have no magnetic order. Its competing phases and elements may have used any of our builds. Put on one zero, their energies agreed within 0.13 meV per atom in nine of ten, but about one magnetic run in fifty ended in another state."}, "notes": ["r²SCAN puts Cu's and Ag's filled d levels too high, so such a compound's gap is typically 1 to 2 eV too narrow, and can close."], "values": {"magnetic_order": "none", "kind_of_order_is_decided_in_this_method": true, "net_moment_μB_per_formula_unit": 0.0}, "structure": {"cell": {"a": 5.477, "c": 9.593}, "sites": [["Ag", "2b", 0, 0, 0], ["Cu", "2c", "1/3", "2/3", 0.25], ["Ge", "2d", "2/3", "1/3", 0.25], ["F", "12i", 0.0566, 0.3994, 0.6431]], "relaxed_in": "r²SCAN", "starting_structure": "a calculated one from the Alexandria database"}, "ground_state": {"method": "r²SCAN", "program": "dft", "energy_above_hull_meV_per_atom": 99}, "notes_on_the_results": {"notes": ["No lower state came from starting with parallel or opposed spins."]}}